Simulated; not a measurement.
{"formula": "Ge3SiO8", "space_group": "P3_221", "property": "vacancy", "of": {"defect": "Si vacancy", "charge": 0}, "method": {"name": "r²SCAN supercell, relaxed in a fixed cell", "program": "dft", "known_error": "In 25 pure metals the vacancy's energy was 0.3 eV from the measured one on average and up to 1.1 eV off, and five vacancies other than O's in compounds with a gap were 0.2 to 1.1 eV too low; no alloy or metallic compound was checked, and of magnetic compounds only two oxides, whose O vacancies were 0.3 and 0.9 eV too high."}, "notes": ["It is in a supercell of 108 atoms that repeats every 11.4 Å.", "In the compound the chemical potential of Si is at most its element's, and wherever it is lower, the vacancy costs less by as much.", "Only the neutral defect was calculated, though in a crystal with a gap a charged one may cost less.", "The remaining notes are on the crystal's structure and ground state.", "The gap in r²SCAN is typically 20 to 30% too narrow, by our tests."], "caution": "Some of these results are doubtful; see the notes after them.", "structure": {"cell": {"a": 9.944, "c": 5.6}, "sites": [["Ge", "3a", 0.2703, 0, "2/3"], ["Ge", "6c", 0.2274, 0.73, 0.0142], ["Si", "3a", 0.7774, 0, "2/3"], ["O", "6c", 0.0523, 0.7101, 0.109], ["O", "6c", 0.0579, 0.1987, 0.0944], ["O", "6c", 0.1476, 0.4494, 0.4339], ["O", "6c", 0.1943, 0.5485, 0.9233]], "relaxed_in": "r²SCAN", "starting_structure": "an ordered model of a disordered alloy, made by putting other elements into a structure from the Materials Project or the Crystallography Open Database and relaxing it with the learned potential PET-OMat"}, "values": {"formation_energy_with_its_atom_put_in_its_element_eV": 13.71, "element_as": "Si (space group Fd-3m)", "change_of_net_moment_muB": 0.0}, "ground_state": {"method": "r²SCAN", "program": "dft", "energy_above_hull_meV_per_atom": 51, "magnetic_order": "none"}, "notes_on_the_results": {"notes": ["With no atom moved, it would take 18.85 eV in a run without spin, and perhaps far less with spin.", "Relaxing moves the nearest atoms: 4 O by between 0.32 Å inwards and 0.31 Å outwards. That counts only the distance from the site, and the whole move is up to 1.46 Å. The distances that shorten by 0.4 Å or more, to under 3.6 Å, are 2 O–O from 2.60 to 1.47 Å, 2 Ge–O from 3.37 to 2.71 Å, 2 Ge–O from 4.25 to 2.77 Å, 1 Ge–O from 3.58 to 3.15 Å, 1 Ge–O from 4.78 to 3.54 Å, 1 O–O from 3.57 to 2.75 Å and 11 more, which may include new bonds. Further out, 2 O move by 0.8 Å.", "The crystal's gap in r²SCAN is 4.61 eV, and the vacancy leaves 2.0 electrons in it, about 1.1 eV above the valence band, and 2.0 electrons in it, about 1.5 eV above the valence band. Further filled levels lie up to about 0.2 eV above the valence band.", "A learned potential (PET-OMat) gave DFT its first guess. It also pushed the atoms around this vacancy to look for other minima, and found seven low ones, of which DFT took the four lowest. One of those led DFT to the form that counts. Such a search can miss a still lower one. Six further starting structures for DFT had a new bond or two between the vacancy's anions. Those gave no clearly lower form. Also relaxed: the same site from a starting structure with bonded anions, 0.11 eV higher (its largest move is O's 2.38 Å, its shortest new contact is O–O at 1.40 Å and its highest filled level lies about 1.6 eV above the valence band); the same site from another pushed guess, 0.29 eV higher (its largest move is O's 1.49 Å, its shortest new contact is O–O at 1.41 Å and its highest filled level lies about 1.3 eV above the valence band); the same site from a starting structure with bonded anions, 0.52 eV higher (its largest move is O's 1.00 Å, its shortest new contact is O–O at 1.46 Å and its highest filled level lies about 1.1 eV above the valence band); the same site from another pushed guess, 1.24 eV higher; the same site from another pushed guess, 1.49 eV higher."]}, "run_times": {"this_property": ["The learned potential PET-OMat, relaxations of a supercell with a vacancy (107 atoms, 1 defect position): 2.6 min on 16 vCPUs (AMD EPYC).", "r²SCAN relaxation in a fixed cell, 13 runs (2×2×2 k-mesh): from 61 s (108 atoms, 8 steps) to 4.1 min (107 atoms, 25 steps) on 16 vCPUs (AMD EPYC), summing to 33 min.", "r²SCAN single point, 26 runs: from 21 s (36 atoms, 81 k-points) to 1.9 min (107 atoms, 3×3×3 k-mesh) on 16 vCPUs (AMD EPYC), summing to 33 min.", "r²SCAN single point (36 atoms, 24 k-points): 40 s on 4 vCPUs (AMD EPYC).", "Together these used 19 vCPU-hours.", "Its runs, timed or not, include those on the perfect crystal, but not any shared ones behind its element's energy."]}}